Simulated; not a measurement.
{"formula": "CsNaThTe3", "space_group": "P2_1/m", "property": "Bader charges", "method": {"name": "r²SCAN+rVV10, with Bader's analysis of the density", "program": "our DFT code", "known_error": "In our tests on over 100 crystals, our DFT code's and VASP's mean charges of an element differed by 0.01 e in the median, and by about 0.3 e at most, in perchlorates, where our DFT code's match a calculation with all the electrons."}, "notes": ["Sites are numbered by element in the order of the structure's list, and are given only where an element's atoms differ by 0.05 e or more.", "A Bader charge is not an oxidation state: in a salt it's usually smaller, and in an alloy it also counts how the atoms share the space.", "Our own script averages the atoms' charges, and gives any maximum of the density on a bond between two like atoms of a non-metal or metalloid to those atoms.", "The values leave out spin–orbit coupling.", "The remaining notes are on the crystal's structure and ground state.", "The gap in r²SCAN+rVV10 is typically 20 to 30% too narrow, by our tests.", "With spin–orbit coupling a gap in r²SCAN+rVV10 is usually too narrow, so it needn't be nearer the real one than the gap without."], "structure": {"cell": {"a": 9.899, "b": 4.723, "c": 10.994, "beta": 107.08}, "sites": [["Cs", "2e", 0.2256, 0.25, 0.2663], ["Na", "2e", 0.0718, 0.25, 0.6002], ["Th", "2e", 0.6828, 0.25, 0.1489], ["Te", "2e", 0.1195, 0.25, 0.8843], ["Te", "2e", 0.534, 0.25, 0.8507], ["Te", "2e", 0.7583, 0.25, 0.4399]], "relaxed_in": "r²SCAN+rVV10", "starting_structure": "a calculated one from the Alexandria database"}, "values": {"mean_charges_e": {"Cs": 0.79, "Na": 0.8, "Th": 2.05, "Te": -1.21}, "charges_of_unlike_sites_e": {"Te1": -1.2, "Te2": -1.13, "Te3": -1.32}, "mean_basin_volumes_Å3": {"Cs": 41.9, "Na": 10.2, "Th": 24.6, "Te": 54.2}}, "ground_state": {"method": "r²SCAN+rVV10", "program": "our DFT code", "energy_above_hull_meV_per_atom": 56, "magnetic_order": "none"}, "notes_on_the_results": {"notes": ["The basins leave out 3% of the cell, where the density is under 0.001 electrons per bohr³."]}, "run_times": {"this_property": ["Our DFT code, r²SCAN+rVV10 single point with Bader charges (12 atoms, 80 k-points): 28 s on 16 vCPUs (Intel Xeon)."]}}